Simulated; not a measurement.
{"series": "NiCp2* (Cp is cyclopentadienyl, C5H5), on the clean faces of conductors", "what_changes": "the face", "about": "These values are gathered from the members' own records, and the series may have further members that aren't given here. A pair of members is compared in the methods that have both. The methods disagree on it if two put it in opposite orders, each by more than any stated margin, and it's otherwise too close to tell if one is within that margin. Signs are counted likewise. A percentage is null where the mean size is within the margin. Agreement between methods doesn't show that they're right.", "quantities": [{"quantity": "the energy of NiCp2(g) → NiCp2*, in eV", "methods_and_checks": ["Plane-wave PAW DFT. rev-vdW-DF2 made the structures and vibrations, from starts that learned potentials proposed, and r²SCAN+rVV10, optB88-vdW and RPBE are single points on those structures. optB88-vdW is close kin to rev-vdW-DF2, so their agreement shows little, and RPBE has no dispersion, so it binds large fragments too weakly. A star marks what is adsorbed. Each fragment is alone in its cell on a clean face, where a film that grows is crowded and rough. Energies are electronic, with no zero-point energy unless they say so. Against 9 binding energies of H, O and small molecules on Ru, Rh and Ir, derived from measurements, the mean absolute error was 0.33 eV (29% of the mean size) in rev-vdW-DF2, 0.49 (43%) in r²SCAN+rVV10, 0.33 (29%) in optB88-vdW and 0.29 (25%) in RPBE. In rev-vdW-DF2, all of them were too strong. RPBE's error is mostly that of NH₃ and two alkanes, which it binds too weakly or not at all. In rev-vdW-DF2, 7 differences between them of over 0.2 eV (0.61 on average) were 25% off, and 100% had the right sign. So rev-vdW-DF2 missed our pass mark (0.2 eV and 25%, with differences under 50% off and 85% right in sign). Trends between faces are barely tested. No measured case had a halogen, a precursor or a large ligand, or was on Mo or a compound. In all 26 whole reactions that were checked against tabulated enthalpies (of metal halides, carbonyls and RuO₄), all four methods put the way from the gaseous precursor to the film too far uphill, by a mean 1.6 to 1.9 eV a molecule (47% to 57% of the mean size). Their spread doesn't show this error, and how it's shared among the steps is unknown."], "members": [{"member": "Ni(111)", "rev-vdW-DF2": -1.74, "r²SCAN+rVV10": -1.64, "optB88-vdW": -1.64, "RPBE": 0.05}, {"member": "NiSi(010)", "rev-vdW-DF2": -2.11, "r²SCAN+rVV10": -2.06, "optB88-vdW": -2.07, "RPBE": -0.9}, {"member": "NiSi(111)", "rev-vdW-DF2": -1.91, "r²SCAN+rVV10": -1.77, "optB88-vdW": -1.91, "RPBE": -0.67}, {"member": "NiSi₂(111)", "rev-vdW-DF2": -1.22, "r²SCAN+rVV10": -1.02, "optB88-vdW": -1.25, "RPBE": -0.12}, {"member": "Ni₂Al₃(10-11)", "rev-vdW-DF2": -1.91, "r²SCAN+rVV10": -1.6, "optB88-vdW": -1.95, "RPBE": -0.85}, {"member": "δ-Ni₂Si(100)", "rev-vdW-DF2": -1.74, "r²SCAN+rVV10": -1.61, "optB88-vdW": -1.68, "RPBE": -0.43}], "agreement": {"margin": 0.05, "all methods but RPBE": {"on_each_member's_sign": {"agree": 6, "disagree": 0}, "on_each_pair's_order": {"agree": 11, "disagree": 0, "too_close_to_tell": 4}}, "all methods": {"on_each_member's_sign": {"agree": 5, "disagree": 0, "too_close_to_tell": 1}, "on_each_pair's_order": {"agree": 9, "disagree": 2, "too_close_to_tell": 4}}, "r²SCAN+rVV10 against rev-vdW-DF2": {"on_each_member's_sign": {"agree": 6, "disagree": 0}, "on_each_pair's_order": {"agree": 11, "disagree": 0, "too_close_to_tell": 4}, "mean_difference": 0.155, "mean_absolute_difference_as_percent_of_the_mean_size": 8.7, "mean_absolute_difference_in_changes_between_members_as_percent_of_their_mean_size": 31.4}, "optB88-vdW against rev-vdW-DF2": {"on_each_member's_sign": {"agree": 6, "disagree": 0}, "on_each_pair's_order": {"agree": 13, "disagree": 0, "too_close_to_tell": 2}, "mean_difference": 0.0217, "mean_absolute_difference_as_percent_of_the_mean_size": 2.5, "mean_absolute_difference_in_changes_between_members_as_percent_of_their_mean_size": 19.7}, "RPBE against rev-vdW-DF2": {"on_each_member's_sign": {"agree": 5, "disagree": 0, "too_close_to_tell": 1}, "on_each_pair's_order": {"agree": 11, "disagree": 1, "too_close_to_tell": 3}, "mean_difference": 1.28, "mean_absolute_difference_as_percent_of_the_mean_size": 72.5, "mean_absolute_difference_in_changes_between_members_as_percent_of_their_mean_size": 84.0}}}]}